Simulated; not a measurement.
{"formula": "Gd2Pd2Cd", "space_group": "P4/mbm", "property": "magnetic moments under pressure", "method": {"name": "r²SCAN, from cells of slightly less and more volume with the shape and atoms relaxed, at 0 K", "program": "dft", "known_error": "In our tests of r²SCAN on three strongly magnetic metals, the net moment's fall with pressure was within 12% of the measured one in two of them, but three times too small in YFe₂, and in 29 crystals whose d ln m/d ln V was 1 or more, another meta-GGA found no magnetic order in half, and typically differed by a factor of two in the rest."}, "notes": ["The remaining notes are on the crystal's structure and ground state.", "r²SCAN can choose the wrong magnetic order in a metal."], "values": {"log_moment_slope_with_log_volume": 0.03, "hydrostatic_bulk_modulus_GPa": 84.9}, "structure": {"cell": {"a": 7.688, "c": 3.787}, "sites": [["Gd", "4g", 0.1733, 0.6733, 0], ["Pd", "4h", 0.3716, 0.8716, 0.5], ["Cd", "2b", 0, 0, 0.5]], "relaxed_in": "r²SCAN", "starting_structure": "a calculated one from the Materials Project"}, "ground_state": {"method": "r²SCAN", "program": "dft", "energy_above_hull_meV_per_atom": 0, "magnetic_order": "antiferromagnetic"}, "notes_on_the_results": {"notes": ["With 2% less and more volume (steps of 0.02 in ln V), and the shape and atoms relaxed, in the same magnetic order, the pressure changes by +1.77 and −1.62 GPa, which is a bulk modulus of 84.9 GPa. Each 1% of volume changes a by 0.33% and c by 0.34%.", "The integral of the spin density's size, which is 2.98 μB per atom, changes by −0.05% when squeezed and by +0.05% when stretched, so d ln m/d ln V is 0.03."]}, "run_times": {"this_property": ["r²SCAN relaxation in a fixed cell, 8 runs (20 atoms, 200 k-points, spin-polarised): from 75 s (1 step) to 2.2 min (3 steps) on 16 vCPUs (AMD EPYC), summing to 13 min."]}}